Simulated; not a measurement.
{"material": "amorphous SiO₂/largely crystalline HfO₂ with an oxide layer of 75% Be and 25% Sr", "family": "dipole layers between amorphous silica and largely crystalline hafnia", "design": {"dopant": "Be", "codopant": "Sr", "share": 25}, "added_cations_1e14_per_cm2": {"Be": 5.44, "Sr": 1.81}, "method": "Learned potentials made this structure. NEP89 quenched the two films, and PET-MAD relaxed them, and then, with every mass set to 25 u, melted the middle of the stack at 5000 K, held it at 3200 K for 4.5 ps, cooled it to 1400 K in 9 ps and then to 100 K, and relaxed it. r²SCAN at 500 eV (PAW, Γ point, dipole correction) then relaxed it for up to 12 steps, towards 0.12 eV/Å. Atoms tagged 0 stayed where the potentials put them, and those tagged 2 moved as one body. The undoped stacks' and crystalline oxides' values were calculated beforehand in the DFT code, with the same PAW files. A threshold shift is the vacuum step of a blank, which is the same stack with a layer of HfO₂, less this stack's.", "check_against_measurements": "This method missed its check: for six elements, differences between mean shifts were 0.32 V off, where 0.25 was allowed and predicting no change gives 0.44. That supports a large change's direction, and not its size. The other quantities are unchecked. No measured shift was compared for Be. Measured with Sr alone, in other stacks: the most negative of five caps of unknown dose (Kirsch et al., Applied Physics Letters, 2008), whose shifts were 0.25 to 0.6 V in size (Sivasubramani et al., VLSI Symposium 2007).", "limits": "There is no silicon channel, gate metal or fixed charge, and the layer was put at the interface by hand. The potentials have no explicit long-range electrostatics. PET-MAD's energies favour large dipoles more than r²SCAN's do, so it probably exaggerates differences between layers. The slab's free faces can set its gap. The melt's height is fixed by an assumed volume for each oxide, which the added thickness mostly repeats.", "note": "This is one small glass. Its step scatters from glass to glass by 0.6 to 1.2 V, depending on the layer, so only the mean of many is a prediction. A state's shares are as the DFT code divides it among the atoms, and another division would give other shares.", "zero_of_the_shifts": "The blank only adds HfO₂ to HfO₂, which should shift nothing, yet its vacuum step lies 0.26 ± 0.05 V from that of the stack with no layer, for an unknown cause. So the zero of these shifts is unsure by about that much, and those from the blank were mostly more negative than the measured ones.", "threshold_shift_of_all_cells_V": {"mean": -0.321, "standard_error": 0.072, "cells": 128, "mean_from_the_stack_with_no_layer": -0.056}, "r2SCAN": {"vacuum_step_hafnia_less_silica_eV": -2.167, "slab_gap_eV": 3.31, "highest_filled_state_shares": {"Si": 0.03, "O": 0.95, "Hf": 0.0, "Be": 0.0, "Sr": 0.02}, "lowest_empty_state_shares": {"Si": 0.0, "O": 0.39, "Hf": 0.61, "Be": 0.0, "Sr": 0.0}, "threshold_shift_V": 0.25, "largest_force_left_eV_per_angstrom": 0.103, "dopants": {"Be": {"effective_coordination_number": 3.06, "oxygen_bond_angstrom": 1.566, "share_of_its_oxygens_on_Si": 0.24, "share_of_its_oxygens_on_Hf": 0.88}, "Sr": {"effective_coordination_number": 3.93, "oxygen_bond_angstrom": 2.461, "share_of_its_oxygens_on_Si": 0.44, "share_of_its_oxygens_on_Hf": 0.67}}, "Si_O_Si_bridges": 44, "oxygens_on_one_Si": 9, "O_O_bonds": 0}, "structure_from_the_learned_potentials": {"cell_angstrom": [10.5, 10.5, 28.0], "elements": "Si Si O O Si O Si O O O O O Si O O O Si O O O O Si O O Si O O O O O Si O O O O O O Si O O Si O O O Si O O O O O O Si O Si O O O Si O Si Si O Si Si Si Si Si O Si O Si O O O O Hf O Hf O O Hf O O Hf Hf Hf O Hf Hf O Hf O O O O O O O O Hf Hf O O O Hf Hf O Hf O O O O O Hf O O Hf Hf O O O Hf O O O O O Hf O O O Hf Hf O O O O Hf Hf Hf O O O O O O Be O O Sr O O Be Be Be O O Be Be Sr", "tags": "1110110010101001010011110011100110001110111001110010000001111010000001102221222211111211211112222121222122122211211222111121112111222122112121211111111111111111", "positions_angstrom": [[9.312, 7.643, 14.175], [9.995, 4.589, 14.107], [2.425, 8.693, 10.154], [8.092, 8.083, 7.791], [0.254, 2.915, 9.133], [6.63, 5.965, 16.77], [3.524, 4.917, 7.816], [3.116, 3.634, 6.872], [2.009, 8.764, 12.755], [4.098, 6.416, 5.325], [4.729, 3.48, 11.467], [0.769, 2.7, 5.895], [1.331, 8.459, 11.338], [2.774, 8.664, 6.295], [2.64, 6.227, 7.457], [7.798, 1.525, 9.661], [5.498, 5.743, 5.957], [0.437, 4.346, 9.981], [1.29, 6.825, 5.369], [4.812, 10.078, 5.889], [5.003, 8.523, 10.004], [3.834, 4.711, 10.845], [9.231, 6.008, 14.237], [3.95, 0.357, 10.793], [6.309, 0.128, 6.083], [5.06, 5.32, 7.463], [9.183, 8.059, 12.594], [2.475, 4.837, 11.683], [3.397, 4.445, 9.331], [6.863, 2.955, 7.526], [2.055, 2.389, 6.852], [5.329, 2.053, 9.54], [0.899, 6.835, 11.21], [10.346, 6.828, 7.71], [1.585, 2.335, 8.41], [8.13, 5.674, 8.804], [1.083, 1.24, 12.587], [7.695, 0.754, 11.118], [6.376, 1.39, 11.813], [6.619, 6.899, 5.901], [0.019, 0.768, 11.488], [10.494, 1.754, 10.201], [6.965, 7.209, 11.32], [3.594, 10.123, 8.324], [2.75, 7.057, 6.064], [4.866, 5.958, 10.837], [4.67, 7.962, 12.577], [7.603, 9.653, 10.98], [6.418, 1.572, 5.324], [9.166, 7.465, 5.469], [8.993, 1.019, 12.035], [3.431, 10.082, 6.717], [10.021, 4.987, 5.958], [7.791, 7.989, 6.183], [2.642, 0.963, 6.354], [6.151, 4.342, 5.349], [6.517, 0.387, 7.668], [0.924, 5.206, 11.317], [9.24, 7.753, 10.061], [3.75, 9.56, 9.826], [4.859, 1.688, 11.2], [9.66, 3.036, 7.879], [5.331, 7.511, 11.243], [9.029, 7.041, 8.63], [10.364, 6.546, 6.099], [6.956, 3.012, 5.893], [6.589, 1.735, 8.553], [8.534, 3.008, 5.496], [9.867, 3.431, 6.304], [0.058, 4.578, 12.566], [8.28, 8.213, 11.269], [7.341, 9.453, 5.63], [5.891, 7.391, 22.67], [8.284, 9.14, 20.663], [3.084, 0.39, 22.618], [5.354, 7.466, 17.366], [5.562, 2.141, 20.859], [9.701, 0.387, 21.148], [5.891, 0.392, 22.671], [3.034, 9.142, 20.661], [2.53, 0.779, 13.845], [9.542, 3.999, 19.06], [3.048, 7.221, 14.608], [0.216, 4.18, 17.33], [7.251, 4.376, 15.536], [7.035, 9.14, 22.248], [1.096, 8.72, 17.625], [8.429, 2.185, 18.576], [4.449, 7.391, 21.144], [6.238, 4.678, 13.843], [2.017, 8.635, 15.532], [3.401, 4.665, 14.471], [8.837, 3.568, 14.558], [5.562, 5.64, 20.858], [3.033, 2.142, 20.661], [0.642, 0.388, 22.674], [3.033, 5.644, 20.661], [9.971, 2.168, 17.173], [8.332, 3.892, 22.622], [7.998, 5.737, 18.428], [1.787, 5.638, 22.248], [5.891, 3.892, 22.672], [0.312, 9.14, 20.861], [1.274, 0.12, 15.549], [7.036, 5.64, 22.249], [1.787, 2.139, 22.248], [1.766, 0.729, 18.525], [7.036, 2.14, 22.249], [0.641, 3.889, 22.676], [3.082, 3.891, 22.617], [6.539, 9.048, 16.901], [3.914, 5.928, 16.781], [8.283, 2.142, 20.664], [4.776, 3.316, 13.957], [1.156, 5.99, 17.855], [3.083, 7.391, 22.62], [9.699, 7.388, 21.149], [4.45, 3.892, 21.144], [7.044, 0.745, 18.475], [4.319, 0.248, 19.063], [3.684, 8.781, 16.925], [3.074, 5.374, 18.54], [0.311, 5.639, 20.862], [5.857, 2.874, 15.556], [4.135, 1.671, 12.825], [6.843, 7.457, 18.829], [0.311, 2.139, 20.864], [2.941, 9.458, 18.62], [1.886, 3.505, 18.414], [4.401, 4.026, 19.062], [0.643, 7.389, 22.673], [1.788, 9.138, 22.248], [9.699, 3.888, 21.149], [2.897, 2.375, 14.988], [8.332, 7.391, 22.623], [8.333, 0.389, 22.621], [9.492, 7.312, 18.864], [7.825, 9.394, 18.56], [4.451, 0.392, 21.146], [0.186, 0.222, 17.243], [5.562, 9.142, 20.858], [9.518, 0.306, 19.06], [8.283, 5.643, 20.664], [0.774, 4.272, 15.184], [8.956, 9.667, 16.868], [7.979, 8.213, 14.824], [3.518, 5.973, 15.259], [9.113, 5.269, 16.835], [7.254, 3.616, 17.827], [5.137, 2.119, 17.743], [0.249, 9.699, 11.088], [0.191, 8.043, 14.908], [7.786, 9.069, 15.981], [0.346, 7.34, 18.068], [2.108, 2.137, 19.209], [4.029, 7.343, 19.017], [3.46, 9.664, 14.433], [3.45, 8.321, 13.413], [2.23, 3.746, 14.855], [7.144, 4.706, 10.538]]}, "structure_after_r2SCAN": {"cell_angstrom": [10.5, 10.5, 28.0], "elements": "Si Si O O Si O Si O O O O O Si O O O Si O O O O Si O O Si O O O O O Si O O O O O O Si O O Si O O O Si O O O O O O Si O Si O O O Si O Si Si O Si Si Si Si Si O Si O Si O O O O Hf O Hf O O Hf O O Hf Hf Hf O Hf Hf O Hf O O O O O O O O Hf Hf O O O Hf Hf O Hf O O O O O Hf O O Hf Hf O O O Hf O O O O O Hf O O O Hf Hf O O O O Hf Hf Hf O O O O O O Be O O Sr O O Be Be Be O O Be Be Sr", "tags": "1110110010101001010011110011100110001110111001110010000001111010000001102221222211111211211112222121222122122211211222111121112111222122112121211111111111111111", "positions_angstrom": [[9.174, 7.574, 14.042], [9.877, 4.526, 13.897], [2.479, 8.662, 10.24], [8.092, 8.083, 7.791], [0.262, 2.952, 9.104], [6.354, 5.99, 16.535], [3.524, 4.917, 7.816], [3.116, 3.634, 6.872], [1.892, 8.808, 12.826], [4.098, 6.416, 5.325], [4.755, 3.52, 11.417], [0.769, 2.7, 5.895], [1.305, 8.489, 11.351], [2.774, 8.664, 6.295], [2.64, 6.227, 7.457], [7.787, 1.572, 9.67], [5.498, 5.743, 5.957], [0.483, 4.414, 9.874], [1.29, 6.825, 5.369], [4.812, 10.078, 5.889], [5.033, 8.481, 9.86], [3.843, 4.744, 10.812], [9.115, 5.949, 13.929], [3.999, 0.304, 10.776], [6.309, 0.128, 6.083], [5.06, 5.32, 7.463], [9.158, 8.194, 12.532], [2.475, 4.872, 11.63], [3.408, 4.431, 9.319], [6.863, 2.955, 7.526], [2.055, 2.389, 6.852], [5.31, 2.049, 9.519], [0.874, 6.862, 11.231], [10.346, 6.828, 7.71], [1.585, 2.335, 8.41], [8.13, 5.674, 8.804], [1.044, 1.314, 12.526], [7.668, 0.772, 11.103], [6.344, 1.386, 11.808], [6.619, 6.899, 5.901], [-0.009, 0.808, 11.441], [10.436, 1.837, 10.199], [6.973, 7.232, 11.27], [3.594, 10.123, 8.324], [2.75, 7.057, 6.064], [4.853, 5.997, 10.826], [4.697, 8.139, 12.441], [7.559, 9.681, 10.88], [6.418, 1.572, 5.324], [9.166, 7.465, 5.469], [8.97, 0.982, 12.026], [3.431, 10.082, 6.717], [10.021, 4.987, 5.958], [7.791, 7.989, 6.183], [2.642, 0.963, 6.354], [6.151, 4.342, 5.349], [6.517, 0.387, 7.668], [0.928, 5.23, 11.238], [9.262, 7.787, 10.037], [3.779, 9.526, 9.803], [4.844, 1.675, 11.149], [9.66, 3.036, 7.879], [5.351, 7.546, 11.157], [9.029, 7.041, 8.63], [10.364, 6.546, 6.099], [6.956, 3.012, 5.893], [6.589, 1.735, 8.553], [8.534, 3.008, 5.496], [9.867, 3.431, 6.304], [0.034, 4.506, 12.408], [8.258, 8.26, 11.197], [7.341, 9.453, 5.63], [5.532, 7.426, 22.399], [7.924, 9.175, 20.392], [2.725, 0.425, 22.346], [5.065, 7.484, 17.11], [5.203, 2.176, 20.588], [9.341, 0.422, 20.877], [5.532, 0.426, 22.399], [2.675, 9.176, 20.39], [2.475, 0.849, 13.784], [9.214, 4.029, 18.797], [3.123, 7.299, 14.438], [-0.074, 4.183, 17.104], [7.116, 4.404, 15.326], [6.676, 9.175, 21.976], [0.788, 8.766, 17.388], [8.106, 2.202, 18.3], [4.09, 7.426, 20.872], [6.087, 4.795, 13.667], [1.856, 8.646, 15.225], [3.206, 4.686, 14.284], [8.687, 3.535, 14.319], [5.203, 5.675, 20.587], [2.674, 2.177, 20.39], [0.283, 0.422, 22.402], [2.674, 5.679, 20.39], [9.664, 2.187, 16.919], [7.973, 3.926, 22.351], [7.696, 5.791, 18.162], [1.428, 5.673, 21.977], [5.532, 3.927, 22.401], [-0.047, 9.174, 20.589], [1.096, 0.109, 15.318], [6.677, 5.675, 21.978], [1.428, 2.173, 21.977], [1.425, 0.765, 18.269], [6.677, 2.174, 21.978], [0.282, 3.924, 22.405], [2.723, 3.925, 22.345], [6.256, 9.044, 16.6], [3.65, 5.912, 16.576], [7.924, 2.176, 20.393], [4.655, 3.411, 13.759], [0.838, 6.016, 17.623], [2.724, 7.426, 22.348], [9.34, 7.423, 20.878], [4.091, 3.926, 20.873], [6.715, 0.773, 18.187], [3.963, 0.306, 18.791], [3.382, 8.791, 16.702], [2.749, 5.414, 18.296], [-0.048, 5.673, 20.59], [5.76, 2.876, 15.288], [4.033, 1.73, 12.707], [6.513, 7.499, 18.589], [-0.048, 2.174, 20.592], [2.602, 9.485, 18.365], [1.576, 3.523, 18.161], [4.062, 4.04, 18.798], [0.284, 7.423, 22.402], [1.429, 9.172, 21.976], [9.34, 3.923, 20.878], [2.826, 2.404, 14.986], [7.973, 7.426, 22.352], [7.973, 0.424, 22.35], [9.17, 7.355, 18.56], [7.512, 9.434, 18.266], [4.092, 0.427, 20.874], [-0.106, 0.235, 16.954], [5.202, 9.176, 20.586], [9.185, 0.321, 18.782], [7.924, 5.677, 20.392], [0.613, 4.227, 15.02], [8.653, 9.717, 16.566], [7.799, 8.042, 14.677], [3.379, 5.981, 15.05], [8.829, 5.289, 16.554], [6.966, 3.652, 17.557], [4.791, 2.155, 17.398], [0.286, 9.758, 11.014], [0.03, 7.896, 14.849], [7.521, 9.031, 15.707], [0.032, 7.382, 17.75], [1.809, 2.155, 18.938], [3.702, 7.369, 18.764], [3.464, 9.771, 14.312], [3.525, 8.444, 13.342], [2.101, 3.74, 14.755], [7.144, 4.692, 10.523]]}, "run_times": ["melt and quench of 2 cells with the learned potential PET-MAD, 64 runs (160 atoms): 2,404 to 5,234 s each on 4 vCPUs (AMD EPYC, Intel Xeon).", "r²SCAN relaxation, 128 runs (160 atoms): 104 to 851 s each on 16 vCPUs (AMD EPYC, Intel Xeon).", "HSE06 single point, 4 runs (160 atoms): 372 to 573 s each on 16 vCPUs (AMD EPYC, Intel Xeon)."]}